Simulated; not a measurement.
{"formula": "Ti2S", "space_group": "Pnnm", "property": "plasma frequency and Fermi velocity", "method": {"name": "r²SCAN", "program": "The DFT code and BoltzTraP2 26.3.1", "known_error": "In our tests on 28 metals, its plasma frequencies missed the measured ones by 13% in the median and were mostly too high, most of all in the magnets Fe and FeSn, at 1.7 and 2.6 times the measured."}, "notes": ["BoltzTraP2 interpolated the bands from 1300 irreducible k-points. The sums over the Fermi surface are at 300 K, without spin–orbit coupling. The plasma frequency is Drude's, unscreened. All electrons are taken to have one mean free path λ, which isn't calculated. Correlations that make electrons heavier are left out."], "caution": "The crystal's structure or ground state is in some doubt; see the notes after the results.", "structure": {"cell": {"a": 11.335, "b": 13.991, "c": 3.315}, "sites": [["Ti", "4g", 0.0301, 0.1105, 0], ["Ti", "4g", 0.0894, 0.5793, 0], ["Ti", "4g", 0.3104, 0.7086, 0], ["Ti", "4g", 0.3472, 0.48, 0], ["Ti", "4g", 0.3813, 0.9224, 0], ["Ti", "4g", 0.4113, 0.2434, 0], ["S", "4g", 0.0662, 0.2939, 0], ["S", "4g", 0.1857, 0.8509, 0], ["S", "4g", 0.2541, 0.089, 0]], "relaxed_in": "r²SCAN", "starting_structure": "a measured one from the Crystallography Open Database"}, "values": {"plasma_frequency_eV": 2.2, "rms_fermi_velocity_1e5_m_per_s": 2.12, "resistivity_times_mean_free_path_1e-16_ohm_m2": 23.0, "lowest_plasma_frequency_eV": 1.86, "highest_plasma_frequency_eV": 2.66, "resistivity_times_mean_free_path_along_best_axis_1e-16_ohm_m2": 15.4, "resistivity_times_mean_free_path_along_worst_axis_1e-16_ohm_m2": 31.8}, "ground_state": {"method": "r²SCAN", "program": "dft", "energy_above_hull_meV_per_atom": 0, "magnetic_order": "none"}, "notes_on_the_results": {"notes": ["The plasma frequency is 2.66 eV along c, 1.99 along b and 1.86 along a, with a root mean square of 2.20.", "The resistivity times λ is 15.4 × 10⁻¹⁶ Ω m² along c, 29.6 along b and 31.8 along a, with a harmonic mean of 23.0.", "The remaining notes are on the crystal's structure and ground state.", "Learned potentials relaxed some other structures of this formula and put them higher, and DFT didn't calculate them, so one may still be lower."]}, "run_times": {"this_property": ["r²SCAN single point with band energies, 10 runs (36 atoms, 108 k-points): from 71 s (bands at 40 k-points) to 7.4 min (bands at 650 k-points) on 16 vCPUs, summing to 32 min.", "BoltzTraP2, band interpolation and Boltzmann transport, 5 runs (36 atoms): from 2 s (22 bands, 40 irreducible k-points) to 13 s (24 bands, 1,300 irreducible k-points) on 4 vCPUs, summing to 23 s.", "Together these used 8.5 vCPU-hours."]}}